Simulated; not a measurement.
{"formula": "CaScB12", "space_group": "P4/mmm", "property": "electric field gradients and quadrupole couplings", "method": {"name": "r²SCAN", "program": "dft", "known_error": "In our tests on 74 crystals, 83 quadrupole couplings of various elements lay typically 10% from the measured ones, and within 25% four times in five, though small ones can be far off."}, "notes": ["The gradients are for atoms at rest. Vzz is the tensor's principal value of largest size. A coupling is the size of eQVzz/h, for the isotope's tabulated quadrupole moment Q (Stone, IAEA, INDC(NDS)-0833, 2021). A site's number counts its element's sites in the structure's order."], "caution": "Some of these results are doubtful; see the notes after them.", "structure": {"cell": {"a": 4.093, "c": 8.193}, "sites": [["Ca", "1a", 0, 0, 0], ["Sc", "1b", 0, 0, 0.5], ["B", "2h", 0.5, 0.5, 0.1015], ["B", "2h", 0.5, 0.5, 0.4013], ["B", "8t", 0.2, 0.5, 0.2527]], "relaxed_in": "r²SCAN", "starting_structure": "a calculated one from the Alexandria database"}, "values": {"sites": {"Ca": {"Vzz_1e21_V_per_m2": 0.08, "asymmetry": 0.0, "isotope": "43Ca", "quadrupole_coupling_size_MHz": 0.075, "highest_NQR_line_MHz": 0.016}, "Sc": {"Vzz_1e21_V_per_m2": 0.05, "asymmetry": 0.0, "isotope": "45Sc", "quadrupole_coupling_size_MHz": 0.243, "highest_NQR_line_MHz": 0.052}, "B1": {"Vzz_1e21_V_per_m2": -1.19, "asymmetry": 0.0, "Vzz_axis": "along c (towards a neighbouring B)", "isotope": "11B", "quadrupole_coupling_size_MHz": 1.17, "highest_NQR_line_MHz": 0.584}, "B2": {"Vzz_1e21_V_per_m2": -1.43, "asymmetry": 0.0, "Vzz_axis": "along c (towards a neighbouring B)", "isotope": "11B", "quadrupole_coupling_size_MHz": 1.4, "highest_NQR_line_MHz": 0.702}, "B3": {"Vzz_1e21_V_per_m2": -1.33, "asymmetry": 0.01, "Vzz_axis": "at right angles to c (towards a neighbouring B)", "isotope": "11B", "quadrupole_coupling_size_MHz": 1.3, "highest_NQR_line_MHz": 0.652}}}, "ground_state": {"method": "r²SCAN", "program": "dft", "energy_above_hull_meV_per_atom": 70, "magnetic_order": "none"}, "notes_on_the_results": {"notes": ["By Löwdin's projections, B1's p orbital along the axis of Vzz holds 0.93 electrons, and the two across it 0.79 each on average; B2's p orbital along the axis of Vzz holds 0.95 electrons, and the two across it 0.79 each on average; B3's p orbital along the axis of Vzz holds 0.94 electrons, and the two across it 0.79 each on average. These counts move charge from anions to cations, so they compare only between sites with like neighbours, and to about 0.03 electron. In our tests an imbalance of under 0.2 electron followed the gradient poorly.", "At Ca and Sc, a coarser mesh of k-points may change the gradient by up to a quarter, or by 0.04 × 10²¹ V/m² where it is small."]}, "run_times": {"this_property": ["r²SCAN single point with electric field gradients (14 atoms, 1,352 k-points): 6 s on 16 vCPUs (AMD EPYC).", "r²SCAN single point with electric field gradients (14 atoms, 648 k-points): 10 s on 4 vCPUs (AMD EPYC).", "r²SCAN single point (14 atoms, 648 k-points): 13 s on 4 vCPUs (AMD EPYC).", "Together these used 3.1 vCPU-minutes."]}}